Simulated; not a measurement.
{"step": "MoO2(acac)2* → MoO2(CH3C(O)CC(CH3)O)(acac)* + H*", "covered_by": "Zn*, 25 in the cell, or 14.3 a nm²", "abbreviations": {"acac": "acetylacetonate, C5H7O2"}, "face": "Mo(110)", "about": "Part of a network of reactions for the thermal atomic layer deposition of Mo on itself. The slab was cut from the crystal at rev-vdW-DF2's lattice (a = 3.149 Å), and is 6.7 Å thick, with its lowest 50% of atoms held. In rev-vdW-DF2's tests of this slab with Cl, CO and an adatom, a finer k-mesh than the energies' moved an energy of adsorption by up to 0.03 eV (1.5%), a wider cell (where the site was the same) by 0.02 eV (0.8%), and more held layers by 0.02 eV (0.9%), where the percentages are of those energies' mean size. ", "method": "Plane-wave PAW DFT in our DFT code. rev-vdW-DF2 made the structures and vibrations, from starts that learned potentials proposed, and r²SCAN+rVV10, optB88-vdW and RPBE are single points on those structures. optB88-vdW is close kin to rev-vdW-DF2, so their agreement shows little. RPBE has no dispersion, so it binds large fragments too weakly, to the slab and to each other. A star marks what is adsorbed. Energies are electronic, with no zero-point energy unless they say so. PET-MAD ran with D3 dispersion. The slab is Mo100, with its lowest 50 atoms held, in a cell of 1.75 nm² by 30 Å, with a dipole correction. Its k-mesh is 2×2 shifted for structures and 3×3 for energies, which are extrapolated from a Gaussian smearing of 0.2 eV. Each energy had a search for lower electronic states. rev-vdW-DF2's also tested for a magnet, and the other methods have spin only where it found one. In a bond or a structure the slab's atoms are marked (s) and the layer's (l), and z is from the slab's highest atom under the layer alone. Atoms count as bonded within 1.22 times the sum of their covalent radii plus 0.1 Å, and hollows of different stacking aren't told apart. Wavenumbers are with the slab held still, so by the reduced mass the stretch of a bond to one of its atoms is too low, by up to about half where that atom is much the lighter. The layer is held still too, so the stretch of a heavy atom's bond to one of its light atoms can be several times too low. The layer serves as the surface. Its atoms stay near their places in the lowest arrangement found in which all touch the slab, and none of the slab's moves by over about 1.8 Å. Each energy is taken against that layer alone. Whatever the equation names is added to the whole layer. Whether such a layer would form, or last at a process's temperature, isn't tested here. Each reactant and product is at its lowest found, in a cell of its own with the whole layer. But MoO2(acac)2* was sought by landing the free molecule, so a lower form may lie behind a barrier. A path may pass through such a form, and the values still count from the given one.", "the_layer_alone_in_rev-vdW-DF2": {"copies_by_their_bonds": {"Zn to 4 Mo": 25}, "contacts_of_bonding_length_between_copies": {"Zn–Zn": 50}}, "search": "The learned potential PET-MAD began 18 scans and 40 guesses with the bonds half made, and refined the lowest. DFT tried 3 of its lowest paths, and a lower one may exist. Moves between sites are taken to be faster than the step.", "known_errors": ["Against 15 barriers of small molecules on Ru, Rh, Ir and NiAl, derived from measurements (three are those of functionals that match molecular beams, one of them RPBE), the mean absolute error was 0.41 eV (46% of the mean size) in rev-vdW-DF2, 0.50 (55%) in r²SCAN+rVV10, 0.35 (39%) in optB88-vdW and 0.16 (18%) in RPBE. On average rev-vdW-DF2 put the 7 from the gas 0.56 eV (77%) too low, the 5 splittings on the surface 0.29 eV (31%) too low and the 3 recombinations 0.28 eV (22%) too high. In rev-vdW-DF2, 29 differences between them of over 0.2 eV (0.87 on average) were 58% off, and 86% had the right sign. So rev-vdW-DF2 missed our pass mark (0.2 eV and 25%, with differences under 50% off and 85% right in sign). RPBE met it. Trends between faces are barely tested. No measured case had a halogen, a precursor or a large ligand, or was on Mo or a silicide.", "In all 26 whole reactions that were checked against tabulated enthalpies (of metal halides, carbonyls and RuO₄), all four methods put the way from the gaseous precursor to the film too far uphill, by a mean 1.6 to 1.9 eV a molecule (47% to 57% of the mean size). Their spread doesn't show this error, and how it's shared among the steps is unknown.", "That check is of clean faces. Among spectators only two values were checked, water's binding among O on Ru and CO's barrier to burning among O on Rh (with 0.44 of a layer, against the measured 0.5), and the mean absolute error was 0.18 eV (20% of the mean size) in rev-vdW-DF2, 0.33 (37%) in r²SCAN+rVV10, 0.18 (21%) in optB88-vdW and 0.27 (30%) in RPBE. These are too few for a pass.", "A lower arrangement may exist. A fragment that is no step's reactant has seldom had such a start.", "Of 161 random states and tops on covered faces, a search twice as long from another seed found one lower by over 0.1 eV for 29 (18%), by 1.12 eV at most, and only a higher one for 25. It found one for 1 of the 2 that had none.", "In 14 random cases with no spin in the narrower cells, VASP's r²SCAN+rVV10 gave the saddles' heights over their two ends within 0.008 eV of this program's on average (1.0% of their mean size), and 0.04 eV at worst."], "outcome": "The top is a saddle that was converged on DFT's forces, with a negative curvature along its mode. DFT relaxations from its two sides gave the structures before and after it. Those could stop at 0.05 eV/Å, so either may be a shelf and no true minimum.", "top_above_the_reactants_eV": {"covered": {"rev-vdW-DF2": 2.07, "r²SCAN+rVV10": 2.15, "optB88-vdW": 2.12, "RPBE": 2.27, "range": "0.20 eV, 9% of their mean size (0.08 eV without RPBE)"}, "clean": {"r²SCAN+rVV10": 0.68, "optB88-vdW": 0.68, "RPBE": 0.7}}, "top_above_the_free_molecule_eV": {"covered": {"rev-vdW-DF2": 0.39, "r²SCAN+rVV10": -0.22, "optB88-vdW": 0.17, "RPBE": 2.43, "range": "2.65 eV, 330% of their mean size (0.61 eV without RPBE)", "signs": "differ"}, "clean": {"rev-vdW-DF2": -5.41, "r²SCAN+rVV10": -5.99, "optB88-vdW": -5.27, "RPBE": -2.04}}, "rise_of_the_top_from_the_clean_face_eV": {"rev-vdW-DF2": 5.8, "r²SCAN+rVV10": 5.76, "optB88-vdW": 5.44, "RPBE": 4.47, "range": "1.33 eV, 25% of their mean size (0.36 eV without RPBE)", "signs": "agree"}, "rates": {"about": "By transition-state theory, at kT/h over the highest in free energy of the top and the two sides, with no tunnelling, diffusion or count of equivalent paths. Where two fragments meet, a constant is per site, and is to be multiplied by both coverages. The adsorbate's atoms vibrate harmonically on a rigid slab, with imaginary modes and those under 50 cm⁻¹ raised to that, which understates the entropy of what is loosely bound. They leave out the layer's own vibrations and the entropy of its arrangements. The products apart have no energy here, so no rise to them is counted.", "°C": [200, 300, 400], "forward": {"rev-vdW-DF2_zero_point_change_to_the_top_eV": -0.22, "rev-vdW-DF2_prefactor_over_the_top_at_300_°C_per_s": "2.1e+12", "log10_rate_constant_per_s": {"rev-vdW-DF2": [-7.5, -3.9, -1.5], "r²SCAN+rVV10": [-8.3, -4.7, -2.1], "optB88-vdW": [-8.0, -4.4, -1.8], "RPBE": [-9.6, -5.7, -2.9], "range": [2.1, 1.8, 1.4], "range_without_RPBE": [0.8, 0.8, 0.6]}}, "from_the_gas": {"about": "Of an ideal gas that is trapped at every collision, and then either leaves or takes this step, on 15 sites a nm².", "collisions_per_site_and_s_at_10_Pa": [4500.0, 4100.0, 3700.0], "log10_chance_per_collision": {"rev-vdW-DF2": [-9.1, -8.6, -8.2], "r²SCAN+rVV10": [-2.5, -3.2, -3.6], "optB88-vdW": [-6.7, -6.6, -6.5], "RPBE": [-30.7, -26.5, -23.4], "range": [28.2, 23.3, 19.8], "range_without_RPBE": [6.6, 5.4, 4.6]}}}, "in_rev-vdW-DF2": {"apart": {"MoO2(acac)2*": "O to 1 Zn; O to 3 Zn"}, "along_the_path": {"before": {"eV_against_the_top_on_the_structures_mesh": -1.86, "parting_C8–H9_Å": 1.09, "bonded": "O to 2 Zn"}, "top": {"eV_against_the_top_on_the_structures_mesh": 0.0, "parting_C8–H9_Å": 1.66, "bonded": "O to 2 Zn (×2); C to 1 Zn; H to 1 Zn"}, "after": {"eV_against_the_top_on_the_structures_mesh": -0.51, "parting_C8–H9_Å": 3.13, "bonded": "O to 2 Zn (×2); C to 1 Zn; H to 1 Zn"}}, "at_the_top": {"bonds_to_the_slab_Å": {"O7–Zn(l)": [2.07, 2.15], "C8–Zn(l)": [2.17], "H9–Zn(l)": [1.77], "O31–Zn(l)": [2.02, 2.12]}, "own_bonds_Å": {"C2–C6": 1.5, "C6–O7": 1.33, "C6–C8": 1.38, "C8–C10": 1.41, "C10–C11": 1.5, "Mo1–O15": 2.02, "C10–O15": 1.3, "C16–C20": 1.5, "Mo1–O21": 2.07, "C20–O21": 1.29, "C20–C22": 1.4, "C22–C24": 1.4, "C24–C25": 1.49, "Mo1–O29": 2.05, "C24–O29": 1.29, "Mo1–O30": 1.68, "Mo1–O31": 1.89}, "bader_charge_e": -1.38, "bader_charges_e": {"Mo1": 2.35, "C2": 0.03, "C6": 0.6, "O7": -1.16, "C8": -0.29, "C10": 0.7, "C11": 0.01, "O15": -1.12, "C16": 0.02, "C20": 0.73, "O21": -1.14, "C22": -0.04, "C24": 0.72, "C25": 0.01, "O29": -1.14, "O30": -0.77, "O31": -1.1}, "work_function_eV": {"the_layer_alone": 4.58, "with_it": 3.56}, "moment_of_the_cell_μB": 0.85, "wavenumbers_cm-1": "984i 27 39 48 60 70 75 87 90 108 118 120 133 145 157 161 172 176 194 206 210 219 233 238 245 251 260 292 320 329 416 437 445 456 502 530 538 551 568 602 607 645 659 703 727 787 842 931 940 953 981 984 990 996 999 1008 1015 1015 1024 1174 1190 1268 1278 1326 1336 1338 1341 1348 1354 1402 1407 1407 1414 1415 1420 1429 1431 1487 1526 1541 2897 2899 2923 2955 2972 2981 2982 3009 3017 3039 3050 3057 3120", "structure_Å": "Mo1 0.00 0.00 5.58; C2 0.26 -3.98 6.01; H3 0.91 -3.57 6.79; H4 -0.80 -3.91 6.33; H5 0.49 -5.05 5.87; C6 0.46 -3.30 4.69; O7 -0.40 -3.67 3.75; C8 1.65 -2.67 4.36; H9 2.48 -3.92 3.66; C10 2.42 -1.77 5.11; C11 3.88 -1.95 5.38; H12 4.31 -2.77 4.78; H13 4.44 -1.02 5.22; H14 4.00 -2.22 6.45; O15 1.90 -0.68 5.59; C16 -0.91 -2.25 9.23; H17 -0.33 -3.16 9.02; H18 -1.83 -2.52 9.77; H19 -0.29 -1.60 9.86; C20 -1.20 -1.55 7.93; O21 -0.16 -1.18 7.27; C22 -2.52 -1.35 7.51; H23 -3.32 -1.70 8.15; C24 -2.88 -0.72 6.31; C25 -4.31 -0.57 5.92; H26 -4.51 0.47 5.63; H27 -5.00 -0.87 6.72; H28 -4.51 -1.18 5.02; O29 -2.03 -0.27 5.44; O30 0.17 1.61 6.04; O31 -0.11 -0.08 3.69; Zn(l) 0.17 -5.06 2.21; Zn(l) -0.77 -2.41 2.15; Zn(l) 2.06 -2.28 2.27; Zn(l) 2.93 -4.94 2.29; Zn(l) -1.67 0.22 2.28; Zn(l) 1.18 0.35 2.21"}}, "notes": ["MoO2(acac)2* is bound differently on the clean face (Mo to 4 Mo; C to 1 Mo (×2); C to 3 Mo; H to 1 Mo; O to 1 Mo; O to 3 Mo (×2)), so the two faces' values are of unlike states.", "MoO2(acac)2* is taken as it lands from the gas, with no full bond from its Mo to the slab. A form with one may be much lower, and may be the one in which it lands on another face.", "The two faces' tops are bound in unlike ways, so their difference includes a change of path.", "In RPBE the reactant lies above the free molecule at this structure, so barriers and rates from that state mean little there."], "doubts": ["Some of these results are doubtful; see the notes after them."], "notes_on_the_results": {"doubts": ["In rev-vdW-DF2 1 of 4 starts of MoO2(acac)2* on the clean face didn't stay as they were. The lowest of those became MoO(acac)2* + O*, 0.04 eV below the given state, which may be short-lived."]}, "run_times": ["a search for a fragment's layers with the learned potential PET-MAD (137 atoms): 2,254 s on 16 vCPUs (AMD EPYC).", "anneals by molecular dynamics, and relaxations with a learned potential, and not DFT (125 atoms): 164 s on one shared H100.", "relaxations with a learned potential, and not DFT (125 atoms): 1 s on one shared H100.", "rev-vdW-DF2 relaxation of a slab in our DFT code (125 atoms): 340 s on 16 vCPUs (Intel Xeon).", "rev-vdW-DF2 single point on a slab in our DFT code, with a search for lower electronic states, 2 runs (125 atoms): 141 to 815 s each on 16 vCPUs (AMD EPYC, Intel Xeon).", "a search for a fragment's poses with the learned potential PET-MAD (156 atoms): 1,525 s on 16 vCPUs (AMD EPYC).", "a search for a step's saddles with the learned potential PET-MAD (156 atoms): 2,354 s on 16 vCPUs (Intel Xeon).", "a run of our DFT code that needed more memory, 2 runs (125 to 156 atoms): 448 to 3,157 s each on 16 vCPUs (Intel Xeon).", "rev-vdW-DF2 search for a saddle and its ends in our DFT code, with the learned potential PET-MAD choosing the steps (156 atoms): 13,504 s on 32 vCPUs (AMD EPYC).", "rev-vdW-DF2 single point on a slab in our DFT code, with a search for lower electronic states, 2 runs (125 to 156 atoms): 629 to 1,429 s each on 32 vCPUs (Intel Xeon).", "r²SCAN+rVV10 single point on a slab in our DFT code, with a search for lower electronic states (125 atoms): 1,490 s on 16 vCPUs (AMD EPYC).", "optB88-vdW single point on a slab in our DFT code, with a search for lower electronic states (125 atoms): 307 s on 16 vCPUs (Intel Xeon).", "RPBE single point on a slab in our DFT code, with a search for lower electronic states (125 atoms): 145 s on 16 vCPUs (AMD EPYC).", "r²SCAN+rVV10 single point on a slab in our DFT code, with a search for lower electronic states (156 atoms): 1,477 s on 32 vCPUs (Intel Xeon).", "optB88-vdW single point on a slab in our DFT code, with a search for lower electronic states (156 atoms): 487 s on 32 vCPUs (Intel Xeon).", "RPBE single point on a slab in our DFT code, with a search for lower electronic states (156 atoms): 631 s on 32 vCPUs (Intel Xeon).", "rev-vdW-DF2 force constants of an adsorbate by finite differences in our DFT code, 6 runs (156 atoms): 3,596 to 7,539 s each on 16 vCPUs (AMD EPYC, Intel Xeon)."]}